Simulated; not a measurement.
{"formula": "BaMg30FeO32", "space_group": "P4/mmm", "property": "Bader charges", "method": {"name": "r²SCAN+U (U = 2.5 eV on Fe), with Bader's analysis of the density", "program": "our DFT code", "known_error": "In our tests on over 100 crystals, our DFT code's and VASP's mean charges of an element differed by 0.01 e in the median, and by about 0.3 e at most, in perchlorates, where our DFT code's match a calculation with all the electrons."}, "notes": ["Sites are numbered by element in the order of the structure's list, and are given only where an element's atoms differ by 0.05 e or more.", "A Bader charge is not an oxidation state: in a salt it's usually smaller, and in an alloy it also counts how the atoms share the space.", "Our own script averages the atoms' charges, and gives any maximum of the density on a bond between two like atoms of a non-metal or metalloid to those atoms.", "The remaining notes are on the crystal's structure and ground state.", "In our tests on oxides, the gap in r²SCAN with a U missed measured ones by 0.5 eV on average, and was about as often too wide as too narrow.", "r²SCAN+U can choose the wrong magnetic order, or give one to a crystal that really has none."], "caution": "The crystal's structure or ground state is in some doubt; see the notes after the results.", "structure": {"cell": {"a": 8.569, "c": 8.529}, "sites": [["Ba", "1a", 0, 0, 0], ["Mg", "1c", 0.5, 0.5, 0], ["Mg", "1d", 0.5, 0.5, 0.5], ["Mg", "2e", 0, 0.5, 0.5], ["Mg", "2f", 0, 0.5, 0], ["Mg", "4j", 0.2574, 0.2574, 0], ["Mg", "4k", 0.2501, 0.2501, 0.5], ["Mg", "8s", 0.2594, 0, 0.257], ["Mg", "8t", 0.2511, 0.5, 0.2512], ["Fe", "1b", 0, 0, 0.5], ["O", "2g", 0, 0, 0.2778], ["O", "2h", 0.5, 0.5, 0.2511], ["O", "4i", 0, 0.5, 0.2541], ["O", "4l", 0.2784, 0, 0], ["O", "4m", 0.2629, 0, 0.5], ["O", "4n", 0.2557, 0.5, 0], ["O", "4o", 0.2525, 0.5, 0.5], ["O", "8r", 0.2492, 0.2492, 0.2495]], "relaxed_in": "r²SCAN+U (U = 2.5 eV on Fe)", "starting_structure": "a calculated one from the Materials Project"}, "values": {"mean_charges_e": {"Ba": 1.36, "Mg": 1.74, "Fe": 1.38, "O": -1.72}, "charges_of_unlike_sites_e": {"O1": -1.59, "O2": -1.74, "O3": -1.74, "O4": -1.68, "O5": -1.7, "O6": -1.74, "O7": -1.74, "O8": -1.74}, "mean_basin_volumes_Å3": {"Ba": 18.1, "Mg": 4.6, "Fe": 9.0, "O": 14.4}}, "ground_state": {"method": "r²SCAN+U", "program": "our DFT code", "energy_above_hull_meV_per_atom": 90, "magnetic_order": "ferromagnetic", "kind_of_order_is_decided_in_this_method": false}, "notes_on_the_results": {"notes": ["The remaining notes are on the crystal's structure and ground state.", "The lowest calculated mixture of competing phases rests on the fitted energy of Fe, with which that metal's compounds are usually off by 0.1 eV for each of its atoms, and seldom by over 0.3. Alloys and other metal-rich compounds of Fe are left out in r²SCAN+U, and one of them might lower the mixture.", "The magnetic order is undecided, since the lowest states are too close to rank with confidence. The spins lie 8.5 Å or more apart and hardly couple, so they would be paramagnetic at all but the lowest temperatures."]}, "run_times": {"this_property": ["Our DFT code, r²SCAN+U single point with Bader charges (64 atoms, 54 k-points, spin-polarised): 66 s on 16 vCPUs (AMD EPYC)."]}}